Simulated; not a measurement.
{"formula": "Ba2Pt7Al12", "space_group": "P-6", "property": "Bader charges", "method": {"name": "r²SCAN, with Bader's analysis of the density", "program": "our DFT code", "known_error": "In our tests on over 100 crystals, our DFT code's and VASP's mean charges of an element differed by 0.01 e in the median, and by about 0.3 e at most, in perchlorates, where our DFT code's match a calculation with all the electrons."}, "notes": ["Sites are numbered by element in the order of the structure's list, and are given only where an element's atoms differ by 0.05 e or more.", "A Bader charge is not an oxidation state: in a salt it's usually smaller, and in an alloy it also counts how the atoms share the space.", "Our own script averages the atoms' charges, and gives any maximum of the density on a bond between two like atoms of a non-metal or metalloid to those atoms.", "Electrons between the atoms, as in an electride, count as an atom's unless the density has a maximum there.", "The values leave out spin–orbit coupling."], "structure": {"cell": {"a": 10.109, "c": 4.225}, "sites": [["Ba", "1a", 0, 0, 0], ["Ba", "1d", "1/3", "2/3", 0.5], ["Pt", "1e", "2/3", "1/3", 0], ["Pt", "3j", 0.0205, 0.4411, 0], ["Pt", "3k", 0.257, 0.2463, 0.5], ["Al", "3j", 0.1391, 0.7533, 0], ["Al", "3j", 0.3823, 0.2094, 0], ["Al", "3k", 0.018, 0.2808, 0.5], ["Al", "3k", 0.5442, 0.4189, 0.5]], "relaxed_in": "r²SCAN", "starting_structure": "a calculated one from the Alexandria database"}, "values": {"mean_charges_e": {"Ba": 1.19, "Pt": -3.42, "Al": 1.8}, "charges_of_unlike_sites_e": {"Pt1": -3.2, "Pt2": -3.15, "Pt3": -3.76, "Al1": 1.67, "Al2": 1.96, "Al3": 1.75, "Al4": 1.81}, "mean_basin_volumes_Å3": {"Ba": 23.3, "Pt": 33.7, "Al": 7.6}}, "ground_state": {"method": "r²SCAN", "program": "our DFT code", "energy_above_hull_meV_per_atom": 36, "magnetic_order": "none"}, "run_times": {"this_property": ["Our DFT code, r²SCAN single point with Bader charges (21 atoms, 300 k-points): 26 s on 16 vCPUs (AMD EPYC)."]}}